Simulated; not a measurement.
{"series": "Selective deposition: each precursor, with no inhibitor, on two surfaces. The first is bare Ru(0001), and the second is bare amorphous Al₂O₃", "what_changes": "the precursor", "about": "These values are gathered from the members' own records, and the series may have further members that aren't given here. A pair of members is compared in the methods that have both. The methods disagree on it if two put it in opposite orders, each by more than any stated margin, and it's otherwise too close to tell if one is within that margin. Signs are counted likewise. A percentage is null where the mean size is within the margin. Agreement between methods doesn't show that they're right.", "quantities": [{"quantity": "the precursor's binding energy on the first clean surface less that on the second, in eV, which is negative where the first binds it more strongly", "methods_and_checks": ["Plane-wave PAW DFT, on periodic slabs. Learned potentials quenched any glass and proposed the poses and paths, and r²SCAN+rVV10 refined the lowest, so it gives the structures, bond lengths and charges. The other functionals' energies are single points on those structures, with hybrids only where the slab has a gap. A lower pose or path may exist, and only a few sorts of first reaction were searched. This method's transition states missed our check against measurements: r²SCAN+rVV10 put 18 of 19, mostly of small molecules on silicon and metals, lower against the gas than experiments do, and was off by 0.38 eV on average (76% of their mean size, or 3.7 decades in a rate at 250 °C), and rev-vdW-DF2 by 0.30 eV (59%). A second check judged r²SCAN+rVV10's mean errors by pass marks that we fixed beforehand. Its measurements are mostly of small molecules, and its desorptions mostly of weakly bound ones, near 200 K. The 55 free-energy barriers to desorption from metals were 22% off, mostly too high, which passes, but is no better than guessing one value for all (rev-vdW-DF2 was 30% off, mostly too low, and misses). Without Au and Ag r²SCAN+rVV10's error is 32%, which would miss. The 31 on bare oxides and graphite were 18% off, which passes (rev-vdW-DF2 was 29% off, and misses). The 20 prefactors of desorption were 1.5 decades off, mostly too high, which only just passes, but is no better than guessing one value for all. The 16 free-energy barriers to a first reaction on metals were 26% off, mostly too low, which misses (rev-vdW-DF2 was 26% off, mostly too low, and misses). The 14 free-energy barriers to a layer's decomposition on metals were 51% off, mostly too high, which misses, and is no better than guessing one value for all (rev-vdW-DF2 was 50% off, and misses). The worst was four times too high, in a perfect layer that left its fragments no free site, and 3 more layers gave no value. The 10 chances that a precursor reacts at a collision were 4.2 decades off, too high in 8, which misses, and is no better than guessing one value for all (rev-vdW-DF2 was 4.0 decades off, too high in 8, and misses). About half of those references are our estimates from the dose that saturates a face, whereas the calculation is for its best site. The 12 chances that H₂ or CH₄ reacts at a collision with a metal were 1.6 decades off, too high in 12, which passes (rev-vdW-DF2 was 1.0 decades off, too high in 10, and passes). The 43 full layers' densities were 27% off, which misses. On metals the outcome was right for 42 of 43 molecules that react on heating, and 18 of 27 that leave whole, which misses. Another 5 of its slowest cases hadn't ended. No rate was checked for a precursor of Mo, Ru or Hf, on a native oxide, or for any precursor on a layer. These are calculated steps on ideal slabs, and no forecast of whether or where a film grows, even where the methods agree. A rule that we built on such steps called 22 of 50 published cases of selective deposition rightly (44%), where always saying “no selectivity” gets 25."], "members": [{"member": "Ru(EtCp)₂ [bis(ethylcyclopentadienyl)ruthenium]", "note": "Its binding on Ru(0001) has these doubts. The bound molecule comes within 2.3 Å of its periodic image, so its energy includes that contact. The bound molecule has a bond far longer than in the gas (Ru–C, by 114%), so it's only loosely called whole. Its binding, and the barriers that count from it, are those of a molecule that has already opened or partly come apart. Its binding on bare Al₂O₃ has these doubts. The face has rearranged under the bound molecule, in that 1 of its Al–O bonds parted. The binding includes that, and no barrier to it was searched for.", "r²SCAN+rVV10": -1.53, "rev-vdW-DF2": -1.15, "optB88-vdW": -0.75}, {"member": "Ru(PhEt)(Et-chd) [(1-ethyl-1,4-cyclohexadiene)(ethylbenzene)ruthenium]", "note": "Its binding on Ru(0001) has these doubts. The bound molecule comes within 2.3 Å of its periodic image, so its energy includes that contact. The bound molecule has a bond far longer than in the gas (Ru–C, by 91%), so it's only loosely called whole. Its binding, and the barriers that count from it, are those of a molecule that has already opened or partly come apart. Its binding on bare Al₂O₃ has these doubts. The bound molecule comes within 2.7 Å of its periodic image, so its energy includes that contact. The face has rearranged under the bound molecule, in that 1 of its Al–O bonds parted. The binding includes that, and no barrier to it was searched for. ", "r²SCAN+rVV10": -1.61, "rev-vdW-DF2": -1.09, "optB88-vdW": -0.7}, {"member": "Ru(dmbd)(CO)₃ [tricarbonyl(2,3-dimethylbutadiene)ruthenium]", "r²SCAN+rVV10": -2.9, "rev-vdW-DF2": -2.44, "optB88-vdW": -1.9}, {"member": "Ru(tmm)(CO)₃ [tricarbonyl(trimethylenemethane)ruthenium]", "note": "Its binding on Ru(0001) has these doubts. The bound molecule has a bond far longer than in the gas (Ru–C, by 61%), so it's only loosely called whole. Its binding, and the barriers that count from it, are those of a molecule that has already opened or partly come apart. Its binding on bare Al₂O₃ has these doubts. The bound molecule has a bond far longer than in the gas (Ru–C, by 53%), so it's only loosely called whole. Its binding, and the barriers that count from it, are those of a molecule that has already opened or partly come apart.", "r²SCAN+rVV10": -2.78, "rev-vdW-DF2": -2.37, "optB88-vdW": -1.78}, {"member": "RuO₄ [ruthenium tetroxide]", "note": "Its binding on Ru(0001) has these doubts. The search for poses also met a reacted state (RuO₄ → RuO₂* + O* + O*) at about -6.7 eV in r²SCAN+rVV10, below the bound molecule and every product on the surface that is given. No path to it is given, so the molecule may be held more firmly than these values and rates suggest. One of its paths starts from a minimum at about -5.3 eV in r²SCAN+rVV10, which lies below the bound molecule but wasn't counted as whole. A molecule that settles there is held more firmly, and may face higher barriers, than is given.", "r²SCAN+rVV10": -3.13, "rev-vdW-DF2": -2.77, "optB88-vdW": -2.7}]}]}